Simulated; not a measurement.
{"material": "amorphous SiO₂/largely crystalline HfO₂ with an oxide layer of 50% Cs and 50% Nb", "family": "dipole layers between amorphous silica and largely crystalline hafnia", "design": {"dopant": "Cs", "codopant": "Nb", "share": 50}, "added_cations_1e14_per_cm2": {"Cs": 3.63, "Nb": 3.63}, "method": "Learned potentials made this structure. NEP89 quenched the two films, and PET-MAD relaxed them, and then, with every mass set to 25 u, melted the middle of the stack at 5000 K, held it at 3200 K for 4.5 ps, cooled it to 1400 K in 9 ps and then to 100 K, and relaxed it. r²SCAN at 500 eV (PAW, Γ point, dipole correction) then relaxed it for up to 12 steps, towards 0.12 eV/Å. Atoms tagged 0 stayed where the potentials put them, and those tagged 2 moved as one body. The undoped stacks' and crystalline oxides' values were calculated beforehand in the DFT code, with the same PAW files. A threshold shift is the vacuum step of a blank, which is the same stack with a layer of HfO₂, less this stack's.", "check_against_measurements": "This method missed its check: for six elements, differences between mean shifts were 0.32 V off, where 0.25 was allowed and predicting no change gives 0.44. That supports a large change's direction, and not its size. The other quantities are unchecked. No measured shift was compared for Cs. No measured shift was compared for Nb.", "limits": "There is no silicon channel, gate metal or fixed charge, and the layer was put at the interface by hand. The potentials have no explicit long-range electrostatics. PET-MAD's energies favour large dipoles more than r²SCAN's do, so it probably exaggerates differences between layers. The slab's free faces can set its gap. The melt's height is fixed by an assumed volume for each oxide, which the added thickness mostly repeats.", "note": "This is one small glass. Its step scatters from glass to glass by 0.6 to 1.2 V, depending on the layer, so only the mean of many is a prediction. A state's shares are as the DFT code divides it among the atoms, and another division would give other shares.", "zero_of_the_shifts": "The blank only adds HfO₂ to HfO₂, which should shift nothing, yet its vacuum step lies 0.26 ± 0.05 V from that of the stack with no layer, for an unknown cause. So the zero of these shifts is unsure by about that much, and those from the blank were mostly more negative than the measured ones.", "threshold_shift_of_all_cells_V": {"mean": -1.12, "standard_error": 0.103, "cells": 126, "mean_from_the_stack_with_no_layer": -0.86}, "r2SCAN": {"vacuum_step_hafnia_less_silica_eV": 1.286, "slab_gap_eV": 3.002, "highest_filled_state_shares": {"O": 0.96, "Si": 0.0, "Hf": 0.04, "Cs": 0.0, "Nb": 0.0}, "lowest_empty_state_shares": {"O": 0.72, "Si": 0.27, "Hf": 0.0, "Cs": 0.02, "Nb": 0.0}, "threshold_shift_V": -2.682, "largest_force_left_eV_per_angstrom": 0.086, "dopants": {"Cs": {"effective_coordination_number": 7.43, "oxygen_bond_angstrom": 3.216, "share_of_its_oxygens_on_Si": 0.39, "share_of_its_oxygens_on_Hf": 0.55}, "Nb": {"effective_coordination_number": 5.13, "oxygen_bond_angstrom": 1.957, "share_of_its_oxygens_on_Si": 0.05, "share_of_its_oxygens_on_Hf": 0.79}}, "Si_O_Si_bridges": 47, "oxygens_on_one_Si": 2, "O_O_bonds": 0}, "structure_from_the_learned_potentials": {"cell_angstrom": [10.5, 10.5, 30.0], "elements": "O O Si O Si O O O O O Si Si O O O O O O O Si O O Si O O O O O Si O O O O Si O Si O Si O O Si O O O Si O O O Si O Si Si Si Si Si O O O O O O O O O Si Si Si Si O Si O Si O O O Hf O O O O O O O Hf Hf O O O O O Hf Hf O O O O O O Hf Hf O O Hf O Hf O O Hf Hf O Hf Hf O O Hf O Hf O O Hf O O O O O O Hf O Hf O O Hf O O O Hf O Hf Hf O O Hf Hf O O Cs Cs O O O O O O O O Nb O Cs Cs Nb O Nb O Nb", "tags": "11101100100001111100010011001010101110101001101101000000001100000111111121221212111222211121221111211111122112211222122221212222112211121122211211111111111111111111", "positions_angstrom": [[1.895, 3.571, 11.836], [10.26, 4.628, 9.476], [1.366, 0.682, 9.27], [2.556, 7.418, 8.626], [0.553, 3.949, 12.736], [5.469, 0.896, 14.819], [2.048, 0.667, 7.799], [3.734, 3.728, 5.865], [1.259, 9.621, 9.758], [0.396, 8.59, 7.581], [4.088, 7.032, 8.275], [5.14, 9.681, 6.746], [4.251, 5.845, 7.188], [9.867, 2.614, 16.048], [4.062, 3.125, 10.483], [7.788, 4.21, 12.238], [0.358, 7.222, 9.948], [0.125, 5.359, 11.985], [7.866, 5.01, 7.476], [4.957, 4.532, 6.55], [5.914, 10.472, 7.948], [8.293, 10.455, 9.134], [1.022, 4.642, 8.439], [4.654, 8.32, 7.485], [7.243, 1.828, 13.079], [6.453, 8.946, 10.162], [7.579, 8.41, 7.777], [7.849, 2.363, 8.215], [8.311, 2.687, 12.192], [9.134, 9.117, 5.704], [9.888, 2.764, 12.565], [1.551, 3.405, 7.527], [6.993, 4.361, 9.817], [1.189, 8.236, 8.929], [6.052, 10.085, 12.527], [10.122, 5.892, 10.541], [4.444, 8.175, 11.617], [7.139, 3.821, 8.295], [3.609, 5.583, 11.586], [9.204, 5.132, 5.333], [2.944, 4.28, 10.832], [6.347, 9.361, 5.671], [3.873, 10.435, 6.073], [2.281, 4.862, 9.468], [5.34, 9.492, 11.208], [7.524, 7.031, 5.59], [6.172, 6.145, 11.739], [10.399, 1.425, 9.198], [2.306, 0.413, 6.215], [4.56, 0.205, 10.442], [7.704, 5.474, 5.928], [7.001, 9.549, 8.771], [0.225, 5.644, 5.721], [2.143, 3.384, 5.985], [7.676, 8.526, 6.151], [5.615, 3.677, 7.766], [6.231, 4.824, 5.521], [2.024, 1.841, 5.482], [4.929, 6.615, 9.555], [8.294, 1.972, 10.742], [0.423, 7.21, 5.265], [0.58, 5.734, 7.314], [1.295, 9.807, 5.549], [1.266, 4.502, 5.156], [0.193, 8.676, 5.989], [4.764, 6.636, 11.151], [7.363, 5.26, 11.096], [8.758, 1.49, 9.277], [8.56, 6.283, 10.709], [5.813, 1.032, 13.287], [2.288, 1.313, 10.46], [3.831, 1.579, 10.97], [9.213, 6.894, 23.009], [4.012, 8.196, 21.007], [7.463, 9.647, 24.783], [5.716, 8.358, 24.403], [7.229, 1.179, 17.297], [2.217, 4.374, 22.819], [6.194, 8.963, 16.627], [3.967, 1.964, 24.842], [2.478, 0.308, 19.203], [4.335, 2.163, 17.594], [6.101, 2.42, 19.897], [9.219, 3.116, 24.407], [0.465, 0.53, 23.309], [5.721, 4.366, 22.823], [0.469, 1.964, 24.836], [9.432, 7.706, 13.956], [5.634, 10.42, 19.035], [8.838, 7.186, 19.429], [9.214, 8.359, 24.402], [9.072, 8.878, 20.771], [3.96, 9.649, 24.777], [7.464, 7.207, 24.83], [0.511, 0.315, 17.607], [0.947, 3.93, 14.247], [9.282, 1.798, 18.865], [7.476, 0.144, 21.169], [7.465, 5.775, 23.303], [5.362, 0.184, 16.724], [3.316, 3.184, 19.804], [3.763, 5.562, 21.125], [5.811, 9.075, 20.791], [4.03, 0.292, 21.237], [2.258, 9.358, 20.686], [3.962, 7.209, 24.829], [3.965, 4.404, 24.775], [0.754, 1.534, 19.377], [9.21, 0.892, 16.901], [0.46, 9.65, 24.774], [3.963, 5.778, 23.303], [7.555, 8.203, 17.848], [4.534, 5.21, 18.079], [7.469, 1.962, 24.844], [3.966, 0.53, 23.315], [0.467, 4.405, 24.771], [4.037, 6.723, 19.454], [5.719, 9.617, 22.825], [2.216, 6.897, 23.005], [5.719, 3.113, 24.41], [2.218, 1.645, 23.021], [2.772, 8.191, 18.858], [5.715, 6.891, 23.013], [0.553, 8.212, 20.51], [2.212, 9.62, 22.819], [9.217, 4.37, 22.82], [2.218, 3.116, 24.405], [5.718, 1.642, 23.028], [4.37, 1.483, 19.682], [0.604, 5.648, 21.104], [9.216, 1.645, 23.023], [7.466, 0.528, 23.316], [0.524, 0.248, 21.015], [8.406, 6.96, 16.644], [7.389, 8.047, 21.351], [2.214, 8.361, 24.399], [0.923, 3.004, 20.705], [1.826, 9.31, 17.369], [0.464, 5.78, 23.297], [7.47, 4.403, 24.778], [9.209, 9.62, 22.823], [7.449, 1.104, 19.411], [0.174, 6.526, 19.138], [0.465, 7.209, 24.825], [0.245, 5.926, 15.641], [7.348, 4.413, 17.805], [3.23, 6.815, 14.776], [10.25, 4.9, 17.919], [1.133, 8.834, 15.501], [8.422, 9.699, 18.982], [5.881, 7.62, 19.127], [1.484, 2.904, 17.883], [8.976, 9.525, 16.234], [0.479, 7.779, 17.682], [3.515, 10.003, 16.558], [3.308, 3.778, 17.842], [4.441, 1.627, 12.513], [9.257, 9.434, 11.961], [2.064, 1.141, 14.527], [9.941, 7.762, 15.639], [2.186, 5.44, 19.069], [0.525, 4.186, 16.35], [2.525, 4.423, 16.25], [2.056, 4.47, 20.809]]}, "structure_after_r2SCAN": {"cell_angstrom": [10.5, 10.5, 30.0], "elements": "O O Si O Si O O O O O Si Si O O O O O O O Si O O Si O O O O O Si O O O O Si O Si O Si O O Si O O O Si O O O Si O Si Si Si Si Si O O O O O O O O O Si Si Si Si O Si O Si O O O Hf O O O O O O O Hf Hf O O O O O Hf Hf O O O O O O Hf Hf O O Hf O Hf O O Hf Hf O Hf Hf O O Hf O Hf O O Hf O O O O O O Hf O Hf O O Hf O O O Hf O Hf Hf O O Hf Hf O O Cs Cs O O O O O O O O Nb O Cs Cs Nb O Nb O Nb", "tags": "11101100100001111100010011001010101110101001101101000000001100000111111121221212111222211121221111211111122112211222122221212222112211121122211211111111111111111111", "positions_angstrom": [[1.862, 3.604, 11.816], [10.253, 4.629, 9.458], [1.362, 0.683, 9.273], [2.556, 7.418, 8.626], [0.551, 4.028, 12.755], [5.483, 0.976, 14.816], [2.048, 0.667, 7.799], [3.734, 3.728, 5.865], [1.276, 9.624, 9.745], [0.396, 8.59, 7.581], [4.088, 7.032, 8.275], [5.14, 9.681, 6.746], [4.251, 5.845, 7.188], [9.845, 2.96, 16.056], [4.03, 3.145, 10.459], [7.785, 4.265, 12.22], [0.353, 7.22, 9.911], [0.091, 5.398, 11.955], [7.866, 5.01, 7.476], [4.957, 4.532, 6.55], [5.914, 10.472, 7.948], [8.276, 10.469, 9.155], [1.022, 4.642, 8.439], [4.654, 8.32, 7.485], [7.224, 1.88, 13.035], [6.425, 8.967, 10.153], [7.579, 8.41, 7.777], [7.849, 2.363, 8.215], [8.317, 2.75, 12.197], [9.134, 9.117, 5.704], [9.883, 2.831, 12.602], [1.551, 3.405, 7.527], [6.964, 4.37, 9.805], [1.189, 8.236, 8.929], [6.022, 10.125, 12.527], [10.098, 5.914, 10.516], [4.43, 8.204, 11.605], [7.139, 3.821, 8.295], [3.592, 5.611, 11.563], [9.204, 5.132, 5.333], [2.924, 4.304, 10.833], [6.347, 9.361, 5.671], [3.873, 10.435, 6.073], [2.284, 4.879, 9.448], [5.323, 9.524, 11.207], [7.524, 7.031, 5.59], [6.159, 6.173, 11.725], [10.395, 1.415, 9.169], [2.306, 0.413, 6.215], [4.532, 0.229, 10.437], [7.704, 5.474, 5.928], [7.001, 9.549, 8.771], [0.225, 5.644, 5.721], [2.143, 3.384, 5.985], [7.676, 8.526, 6.151], [5.615, 3.677, 7.766], [6.231, 4.824, 5.521], [2.024, 1.841, 5.482], [4.93, 6.634, 9.551], [8.329, 2.043, 10.734], [0.423, 7.21, 5.265], [0.58, 5.734, 7.314], [1.295, 9.807, 5.549], [1.266, 4.502, 5.156], [0.193, 8.676, 5.989], [4.746, 6.664, 11.152], [7.347, 5.294, 11.071], [8.758, 1.499, 9.291], [8.532, 6.298, 10.625], [5.802, 1.084, 13.285], [2.267, 1.338, 10.452], [3.812, 1.607, 10.972], [9.28, 7.072, 23.016], [4.042, 8.378, 21.016], [7.53, 9.824, 24.789], [5.783, 8.536, 24.41], [7.324, 1.356, 17.243], [2.285, 4.552, 22.826], [6.383, 9.124, 16.683], [4.034, 2.142, 24.848], [2.509, 0.479, 19.202], [4.368, 2.356, 17.584], [6.184, 2.58, 19.86], [9.287, 3.293, 24.414], [0.532, 0.708, 23.315], [5.788, 4.544, 22.829], [0.536, 2.142, 24.843], [9.682, 7.798, 13.882], [5.694, 10.592, 19.017], [8.921, 7.326, 19.464], [9.281, 8.536, 24.408], [9.128, 9.106, 20.801], [4.028, 9.826, 24.784], [7.532, 7.384, 24.836], [0.574, 0.56, 17.539], [0.99, 4.079, 14.242], [9.341, 1.983, 18.848], [7.588, 0.327, 21.141], [7.532, 5.953, 23.31], [5.501, 0.3, 16.775], [3.388, 3.373, 19.813], [3.822, 5.721, 21.133], [5.826, 9.276, 20.82], [4.116, 0.477, 21.219], [2.296, 9.554, 20.71], [4.029, 7.386, 24.836], [4.032, 4.581, 24.782], [0.79, 1.731, 19.363], [9.308, 1.173, 16.76], [0.528, 9.827, 24.78], [4.031, 5.955, 23.31], [7.577, 8.24, 18.049], [4.583, 5.427, 18.053], [7.536, 2.14, 24.851], [4.033, 0.708, 23.322], [0.534, 4.583, 24.777], [4.042, 6.875, 19.498], [5.786, 9.794, 22.831], [2.283, 7.074, 23.012], [5.787, 3.29, 24.416], [2.285, 1.822, 23.028], [2.722, 8.313, 18.901], [5.782, 7.068, 23.019], [0.593, 8.412, 20.565], [2.28, 9.798, 22.826], [9.284, 4.547, 22.826], [2.285, 3.294, 24.412], [5.785, 1.819, 23.034], [4.44, 1.682, 19.659], [0.675, 5.831, 21.093], [9.283, 1.822, 23.03], [7.534, 0.705, 23.323], [0.55, 0.43, 20.995], [8.514, 7.392, 16.574], [7.432, 8.262, 21.308], [2.281, 8.538, 24.405], [0.979, 3.16, 20.73], [1.888, 9.526, 17.408], [0.531, 5.957, 23.304], [7.537, 4.58, 24.784], [9.276, 9.797, 22.829], [7.535, 1.263, 19.37], [0.3, 6.784, 19.137], [0.533, 7.387, 24.832], [0.331, 6.165, 15.66], [7.447, 4.582, 17.831], [3.785, 7.174, 15.185], [10.309, 5.168, 17.961], [1.379, 8.967, 15.519], [8.467, 9.835, 18.912], [5.883, 7.747, 19.169], [1.539, 3.131, 17.902], [9.336, 10.053, 15.633], [0.433, 8.096, 17.678], [3.665, 10.087, 16.661], [3.35, 3.981, 17.85], [4.436, 1.676, 12.498], [9.339, 9.822, 12.324], [2.259, 1.448, 14.771], [10.065, 8.109, 15.575], [2.254, 5.61, 19.074], [0.577, 4.494, 16.363], [2.584, 4.652, 16.254], [2.098, 4.628, 20.83]]}, "run_times": ["melt and quench of 2 cells with the learned potential PET-MAD, 64 runs (164 atoms): 2,175 to 7,073 s each on 4 vCPUs (AMD EPYC, Intel Xeon).", "r²SCAN relaxation, 127 runs (164 atoms): 113 to 1,420 s each on 16 vCPUs (AMD EPYC, Intel Xeon).", "HSE06 single point, 4 runs (164 atoms): 481 to 994 s each on 16 vCPUs (AMD EPYC, Intel Xeon)."]}